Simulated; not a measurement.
{"formula": "Ru7IrO16", "space_group": "Immm", "property": "surface energy and work function", "of": {"face": "(0 1 1)", "termination": "half a plane of RuO2, with O at 0.40 Å, Ru at 0.71 Å, O at 1.02 Å, RuO2 at 1.41 Å, O at 1.82 Å, Ru at 2.12 Å, O at 2.44 Å and IrO2 at 2.83 Å beneath it as cut"}, "method": {"name": "r²SCAN on a slab", "program": "dft", "known_error": "In our r²SCAN tests on four faces of Fe and Ni, work functions were 0.25 to 1.0 eV too low, and Fe's mean surface energy matched measurement; other magnets' are untested."}, "notes": ["Those differ slightly, which adds to the error of any difference between the runs, and can by itself fail a check.", "The slab was started in the crystal's magnetic order, and no other was tried at the face.", "The surface stress is rough: in our test on one face of a metal, it went from 0.8 to 1.9 N/m with the mesh and the thickness.", "The moments are sizes, for each element's outermost atoms, however deep those lie. Each is within a sphere whose radius is about 0.4 of its atom's shortest bond, so a change in that bond at the face changes the value by that alone.", "The cut leaves half of one plane on each side, and a face that ends in a whole plane can have very different values.", "The cut breaks 18.0 Ru–O (1.94 to 2.00 Å) bonds per nm², for the two new faces together.", "The slab is bare and stoichiometric. A learned potential (PET-OMat) chose its cut and starting positions, from which r²SCAN relaxed it. A reconstruction may have been missed, and no other thickness was tried.", "The values leave out spin–orbit coupling.", "The remaining notes are on the crystal's structure and ground state.", "Without a U, r²SCAN can turn an insulating oxide or halide with moments into a metal.", "The magnetic orders were compared without spin–orbit coupling, which is strong on Ru, and can change which is lowest.", "r²SCAN can give a metal moments that are too large, or that the real one lacks, and can choose the wrong order."], "values": {"surface_energy_J_per_m2": 1.96, "work_function_eV": 5.27, "tensile_surface_stress_averaged_over_directions_N_per_m": 0.4, "outer_atoms_move_out_from_slab_middle_A": {"O": 0.27, "Ru": -0.22}, "moment_within_spheres_of_topmost_atoms_μB": {"Ru": 0.19}, "their_moment_within_spheres_in_the_crystal_μB": {"Ru": 0.7}}, "structure": {"cell": {"a": 6.351, "b": 6.353, "c": 12.48}, "sites": [["Ru", "2a", 0, 0, 0], ["Ru", "4i", 0, 0, 0.2495], ["Ru", "4j", 0.5, 0, 0.1246], ["Ru", "4j", 0.5, 0, 0.3746], ["Ir", "2c", 0.5, 0.5, 0], ["O", "4e", 0.3042, 0, 0], ["O", "4f", 0.1944, 0.5, 0], ["O", "8l", 0, 0.1956, 0.1251], ["O", "8l", 0, 0.1943, 0.3746], ["O", "8m", 0.3055, 0, 0.2497]], "relaxed_in": "r²SCAN", "starting_structure": "an ordered model of a disordered alloy, made by putting other elements into a structure from the Materials Project or the Crystallography Open Database and relaxing it with the learned potential PET-OMat", "slab": {"atoms": 96, "thickness_A": 11.3, "surface_cell": {"a": 7.69, "b": 11.82, "gamma": 78.1}}}, "ground_state": {"method": "r²SCAN", "program": "dft", "energy_above_hull_meV_per_atom": 0, "magnetic_order": "ferrimagnetic"}, "notes_on_the_results": {"notes": ["Another cut of this face gives 1.92 J/m², as the mean of its two sides.", "Another cut of this face gives 1.93 J/m², as the mean of its two sides.", "Another cut of this face gives 1.95 J/m², as the mean of its two sides."]}, "run_times": {"this_property": ["The learned potential PET-OMat, first guess at the structure, which DFT may not use (24 atoms): 9 s on 4 vCPUs (AMD EPYC).", "The learned potential PET-OMat, screening and relaxations of candidate slabs, 3 runs (at most 96 atoms): from 78 s (1 face) to 5.6 min (12 faces) on 16 vCPUs (AMD EPYC), summing to 10 min.", "r²SCAN relaxation in a fixed cell, 4 runs (spin-polarised, cell with vacuum): from 1.7 min (48 atoms, 36 k-points, 5 steps) to 3.5 min (96 atoms, 18 k-points, 6 steps) on 16 vCPUs (AMD EPYC), summing to 10 min.", "r²SCAN single point, 2 runs (spin-polarised, cell with vacuum): 8.9 min (48 atoms, 81 k-points) and 20 min (96 atoms, 45 k-points) on 16 vCPUs (AMD EPYC).", "r²SCAN single point (96 atoms, 40 k-points, spin-polarised, cell with vacuum): 16 min on 32 vCPUs (AMD EPYC).", "r²SCAN single point, 6 runs (spin-polarised): from 1.7 min (24 atoms, 972 k-points) to 7.3 min (48 atoms, 480 k-points) on 16 vCPUs, summing to 20 min.", "r²SCAN single point, 2 runs (96 atoms, 40 k-points, spin-polarised, cell with vacuum): 6.8 to 13 min each on 32 vCPUs.", "r²SCAN relaxation in a fixed cell, 3 runs (96 atoms, 20 k-points, spin-polarised, cell with vacuum): from 76 min (6 steps) to 86 min (8 steps) on 16 vCPUs (AMD EPYC), summing to 4.1 h.", "Together these used 103 vCPU-hours.", "These runs were for 7 cuts of its faces together."]}}